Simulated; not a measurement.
{"formula": "Ba5PdN", "space_group": "C2/c", "property": "orbital make-up of the electronic states", "method": {"name": "r²SCAN, with Löwdin's projections of the states", "program": "our DFT code", "known_error": "In our tests on 61 crystals, our DFT code and VASP agreed within 0.05 eV on a centre and 1 point on a share nine times in ten, but another choice of orbitals often changes a share by 10 to 60% of itself, and typically moves a centre by 0.1 eV, or by 0.3 for an early metal's d and 0.7 for a metal's p."}, "notes": ["Our DFT code projects the states on free atoms' orbitals, made orthogonal by Löwdin's method, and our own script averages over energy, so counts and shares are approximate.", "A shell's centre is the mean energy of the middle 80% of its filled states, over all its element's atoms, and its marks are the means around their 10% and 90% points. Its count includes its share of the bonds, so a formally empty shell has one too.", "What a shell has below the lowest energy that is counted, as in the 2s bands of N, O and F, is left out, so its count can be short.", "Energies are from the Fermi level, and states are counted down to −12 eV, or −17 for Ba 5p. A shell may have gaps between its marks, so its centre is a mean and needn't be a level. Weight in a distant band can pull a mark far out, and the centre too.", "Densities of states are of both spins, and are converged to about 5%, except beside narrow peaks and in dips. Those at the Fermi level are averaged over about 0.1 eV, so beside a steep edge they take in its tail.", "The rest of the states lies in shells that aren't named, such as most elements' outer s, or in no orbital, as between the atoms. Most metals' empty p shells aren't projected on, so their neighbours' counts and shares take in part of that weight.", "The empty d shell of Ba is projected on for the shares, and not for the counts.", "The d shell of Ba is wide enough to take in part of the neighbours' states, so its weight at the Fermi level can be too high.", "These states are calculated without spin–orbit coupling, which would split Ba 5p.", "The remaining notes are on the crystal's structure and ground state.", "r²SCAN can give a metal moments that are too large, or that the real one lacks, and can choose the wrong order."], "caution": "The crystal's structure or ground state is in some doubt; see the notes after the results.", "structure": {"cell": {"a": 12.003, "b": 11.695, "c": 11.92, "beta": 119.98}, "sites": [["Ba", "4e", 0, 0.6664, 0.25], ["Ba", "8f", 0.0949, 0.2725, 0.1559], ["Ba", "8f", 0.1742, 0.0243, 0.4243], ["Pd", "4c", 0.25, 0.25, 0], ["N", "4e", 0, 0.1393, 0.25]], "relaxed_in": "r²SCAN", "starting_structure": "a calculated one from the Alexandria database"}, "values": {"filled_shells": {"Ba 5p": {"electrons_per_atom": 6.0, "centre_eV": -14.27, "lower_mark_eV": -14.8, "upper_mark_eV": -13.6}, "Pd 4d": {"electrons_per_atom": 9.7, "centre_eV": -2.78, "lower_mark_eV": -2.9, "upper_mark_eV": -2.6}, "N 2p": {"electrons_per_atom": 4.7, "centre_eV": -1.97, "lower_mark_eV": -2.5, "upper_mark_eV": -1.4}}, "states_at_the_fermi_level_per_eV_per_atom": 0.58, "mean_states_per_eV_per_atom_in_ranges_from_the_fermi_level": {"−1.5 to 0 eV": 0.55, "−0.3 to 0 eV": 0.54, "0 to 0.3 eV": 0.7, "0 to 1.5 eV": 1.16}, "shares_at_the_fermi_level_percent": {"Ba 5d": 65, "N 2p": 3, "Pd 4d": 1, "the rest": 31}, "states_at_the_fermi_level_per_eV_per_atom_of_its_element": {"Ba 5d": 0.52, "Pd 4d": 0.022, "N 2p": 0.13}}, "ground_state": {"method": "r²SCAN", "program": "our DFT code", "energy_above_hull_meV_per_atom": 62, "magnetic_order": "ferromagnetic", "kind_of_order_is_decided_in_this_method": false}, "notes_on_the_results": {"notes": ["Within 1.5 eV of the Fermi level the density of states, per eV and atom and averaged over about 0.1 eV, is highest (1.58) at +0.80 eV. Within 1.5 eV of the Fermi level it is lowest (0.37) at the lower end of that range.", "The remaining notes are on the crystal's structure and ground state.", "The magnetic order is undecided, since no order with opposed spins was tried."]}, "run_times": {"this_property": ["Our DFT code, r²SCAN single point with density of states, 2 runs (14 atoms, 5×5×5 k-mesh, 9×9×9 k-mesh for the density of states, spin-polarised): 16 to 30 min each on 16 vCPUs (AMD EPYC).", "Our DFT code, r²SCAN single point with density of states, 2 runs (14 atoms, 7×7×7 k-mesh, 9×9×9 k-mesh for the density of states, spin-polarised): 27 to 28 min each on 32 vCPUs (Intel Xeon).", "Our DFT code, r²SCAN single point with density of states, with its SCF unconverged, 2 runs (14 atoms, 7×7×7 k-mesh, 9×9×9 k-mesh for the density of states, spin-polarised): 9.1 to 13 min each on 16 vCPUs (AMD EPYC).", "Together these used 48 vCPU-hours.", "Of these, the runs added for the analysis of the shells (methods run: r²SCAN) used 26 vCPU-hours.", "Of these, the runs added for the analysis of the Fermi level (methods run: r²SCAN) used 22 vCPU-hours.", "A calculation may also rest on runs that weren't added for it."]}}